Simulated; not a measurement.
{"formula": "BaZrF6", "space_group": "Cmme", "property": "lattice thermal conductivity", "of": {"temperature_K": 600}, "method": {"name": "the phonons' Boltzmann equation by relaxation times, with three-phonon and isotope scattering, and wave-like tunnelling between branches, on forces from r²SCAN", "program": "The DFT code and phono3py 4.13, with our own scripts for the force constants", "known_error": "In our tests near 300 K, some in PBEsol, crystals that were too anharmonic for this method or had imaginary modes came out at 0.3 to 4 times the measured value."}, "notes": ["An element's sites are numbered in the order in which the structure lists them.", "The remaining notes are on the crystal's structure and ground state.", "A real form can lie above another if it is made at high pressure or temperature. DFT can also misrank two forms, as r²SCAN puts rutile above anatase, and hcp Co above bcc.", "The gap of a halide in r²SCAN is typically 25 to 35% too narrow, by our tests."], "caution": "Some of these results are doubtful; see the notes after them.", "values": {"conductivity_W_per_m_K": null}, "structure": {"cell": {"a": 7.626, "b": 11.514, "c": 5.464}, "sites": [["Ba", "4g", 0, 0.25, 0.4377], ["Zr", "4a", 0.25, 0, 0], ["F", "8m", 0, 0.0658, 0.1586], ["F", "16o", 0.1924, 0.1265, 0.7518]], "relaxed_in": "r²SCAN", "starting_structure": "a measured one from the Crystallography Open Database"}, "ground_state": {"method": "r²SCAN", "program": "dft", "energy_above_hull_meV_per_atom": 9, "magnetic_order": "none"}, "notes_on_the_results": {"notes": ["The conductivity isn't settled, since the fitted force constants give imaginary phonons, among them one of 16i cm⁻¹ at Γ, with 96% of its kinetic energy on F (80% on F2 and 16% on F1), so the crystal may be unstable at 0 K in this method, though the error from the fit or the k-points can be as large in a soft mode.", "With the imaginary modes simply left out, phono3py gives 1.5 W/(m K) at 600 K, as a mean over directions, with principal values from 1.1 to 2.0. That is by relaxation times and tunnelling, and without four-phonon scattering. It may be far off, and counts as no value. In our test in DFT, five real crystals with modes of up to 110i cm⁻¹ came out at 0.3 to 1.9 times their measured conductivities.", "Its harmonic spectrum, by frozen waves, leaves it unsettled whether any mode is imaginary. The lowest came out at 10i cm⁻¹ at Γ.", "The remaining notes are on the crystal's structure and ground state.", "The crystal lies 9 meV per atom above another structure of this formula, a measured one (COD 2106543) in space group P2_1/c."]}, "run_times": {"this_property": ["Drawing of randomly displaced supercells: 2 s on 4 vCPUs (AMD EPYC).", "r²SCAN single point, 56 runs: from 5 s (48 atoms, 2×2×2 k-mesh) to 19 s (80 atoms, 4 k-points) on 16 vCPUs (AMD EPYC), summing to 11 min.", "r²SCAN single point, 34 runs: from 11 s (48 atoms, 4 k-points) to 25 s (64 atoms, 4 k-points) on 4 vCPUs (AMD EPYC), summing to 11 min.", "r²SCAN DFPT permittivity and Born charges with their ground state (16 atoms, 48 k-points, further k-points of its own for the field's response): 9 s on 16 vCPUs (AMD EPYC).", "phono3py, harmonic phonons, after a fit of force constants to given forces (16 atoms, 378 q-points): 31 s on 16 vCPUs (AMD EPYC).", "phono3py, phonon Boltzmann transport by relaxation times with three-phonon scattering, after a fit of force constants to given forces (16 atoms, 378 q-points): 79 s on 16 vCPUs (AMD EPYC).", "Together these used 4.3 vCPU-hours."]}}